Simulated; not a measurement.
{"material": "amorphous Zr₀.₈Si₀.₂O₂ on Si", "family": "amorphous insulators on silicon, germanium and other cubic channels", "design": {"channel": "Si", "host": "Zr", "guest": "Si", "share": 0.2, "nitrogen": 0}, "what": "one periodic stack of amorphous Zr₀.₈Si₀.₂O₂ and Si(001), with two interfaces", "formula": "Zr32O96Si96", "method": "A stack is periodic, with two abrupt interfaces on Si(001), and has no native oxide, interlayer, hydrogen or fixed charge. The insulator has just enough extra anions to take the electrons of the faces' cut bonds. The insulator was melted and quenched between the faces by the learned potential PET-MAD, with every mass set to 25 u, under restraints that keep the channel whole, its back bonds free of anions, the anions apart and the film unpolarised. Then r²SCAN relaxed it for up to about eight steps at one k-point, with the channel's inner planes held, and lined up the two sides by the potentials at their atoms. The insulator's edges are medians over 6 cells of the glass alone, which PET-MAD quenched and r²SCAN relaxed. They are from PBE0 with 1/ε∞ of exact exchange, in one snapshot of PET-MAD's zero-point and 300 K vibrations. The channel's edges are HSE06's at r²SCAN's lattice, with the valence edge raised as spin–orbit coupling raises r²SCAN's. The code is our DFT code, but for the channel's lattice and spin–orbit shift and the glass's ε∞, which are VASP's.", "check_against_measurements": {"summary": "This method failed its check, against internal photoemission from one group on 12 channels and photoemission from seven groups on silicon. Between channels, a change in the insulator's conduction edge over the channel's valence edge was 0.68 eV off (root mean square), where 0.5 was allowed and predicting no change gives 0.70. A change of insulator was 0.69 eV off for electrons, against 0.64, and 0.87 for holes, against 0.92. Without silica, both were about twice as far off as predicting no change. Against internal photoemission, the conduction edges of insulators other than silica lay 0.5 eV too low on silicon, on average, and 0.5 eV too high on germanium. Barriers for holes were 0.7 eV too high on average, and Al₂O₃'s and HfO₂'s on silicon 0.9 to 2.3 eV too high. Nine of the alloy channels weren't compared, SiGe among them. The channel's gap, which the barrier for electrons subtracts, is unchecked, as are the density, the permittivity and the bonds.", "properties": {}}, "caveats": ["The potential feels no long-range field, and it sets where the ions near the interface end up, and so the interface's dipole. Melting eight pairs again in r²SCAN moved their mean barriers by up to 0.7 eV, and the standard errors leave that out.", "A stack has a gap if r²SCAN gives it over 0.3 eV at its one k-point. The others are averaged in, and the mean is unsound if they are the majority.", "By our own rule, a cell is partly crystallised if its cations' strongest Bragg peak is over half a perfect crystal's. Glassy ones have 0.15 to 0.4 of it, and some lie between.", "The hybrid's gaps of these glasses can miss those of real films by about 2 eV either way. Silica's is 9.9 eV against a measured 8.9 (Afanas'ev and Stesmans, 2000)."], "why_null": "On silicon, melts by this potential put the conduction edges of Al₂O₃, AlN and ZrO₂ 0.9 to 1.7 eV below those from internal photoemission, so such melts' barriers are left null where the cations are mostly Al or mostly Zr.", "against_photoemission": "This very pair wasn't compared. In the check's ZrO₂ on Si, the insulator's conduction edge over the channel's valence edge is 0.57 eV below the median of 3 series of measurements (whose values span 1.0 eV), and the barrier for holes is 0.30 eV above the median of 3 series of measurements (whose values span 0.6 eV). This design may miss by another amount.", "this_stack": {"electron_barrier_ev": null, "hole_barrier_ev": null, "r2scan_gap_at_one_k_point_ev": 1.219}, "mean_of_all_stacks": {"electron_barrier_ev": null, "hole_barrier_ev": null, "percent_with_a_gap": 100.0}, "partly_crystallised": false, "strongest_bragg_peak_of_the_cations": 0.254, "mean_atom_of_the_channel_faces": {"bonds_to_insulator_anions": 2.0, "bonds_to_insulator_cations": 0.0, "bonds_along_the_face": 0.0, "share_with_under_four_bonds": 0.0}, "largest_force_left_ev_angstrom": 0.191, "quench_ps": 13.8, "structure_from_learned_potential": {"lattice_angstrom": [[10.88, 0.0, 0.0], [0.0, 10.88, 0.0], [0.0, 0.0, 30.993]], "sites_fractional": [["Si", 0.0219, 0.0139, 0.4395], ["Si", 0.236, 0.2153, 0.4451], ["Si", 0.9708, 0.4763, 0.4416], ["Si", 0.2603, 0.7749, 0.4387], ["Si", 0.4719, 0.9786, 0.4453], ["Si", 0.768, 0.2667, 0.4357], ["Si", 0.5217, 0.5202, 0.4348], ["Si", 0.7271, 0.722, 0.4343], ["Si", 0.1288, 0.3714, 0.4022], ["Si", 0.3748, 0.1199, 0.3971], ["Si", 0.1256, 0.8781, 0.3927], ["Si", 0.3704, 0.6279, 0.3964], ["Si", 0.6259, 0.3745, 0.3927], ["Si", 0.8782, 0.1216, 0.3957], ["Si", 0.6197, 0.8776, 0.3983], ["Si", 0.8749, 0.618, 0.3936], ["Si", 0.0043, 0.2512, 0.3531], ["Si", 0.2514, 0.0018, 0.3501], ["Si", 0.9991, 0.7489, 0.3514], ["Si", 0.2473, 0.4973, 0.354], ["Si", 0.4974, 0.2471, 0.352], ["Si", 0.7482, 0.9986, 0.3528], ["Si", 0.4976, 0.752, 0.352], ["Si", 0.7501, 0.4982, 0.3491], ["Si", 0.125, 0.125, 0.3072], ["Si", 0.375, 0.375, 0.3072], ["Si", 0.125, 0.625, 0.3072], ["Si", 0.375, 0.875, 0.3072], ["Si", 0.625, 0.125, 0.3072], ["Si", 0.875, 0.375, 0.3072], ["Si", 0.625, 0.625, 0.3072], ["Si", 0.875, 0.875, 0.3072], ["Si", 0.0, 0.0, 0.2633], ["Si", 0.25, 0.25, 0.2633], ["Si", 0.0, 0.5, 0.2633], ["Si", 0.25, 0.75, 0.2633], ["Si", 0.5, 0.0, 0.2633], ["Si", 0.75, 0.25, 0.2633], ["Si", 0.5, 0.5, 0.2633], ["Si", 0.75, 0.75, 0.2633], ["Si", 0.125, 0.375, 0.2194], ["Si", 0.375, 0.125, 0.2194], ["Si", 0.125, 0.875, 0.2194], ["Si", 0.375, 0.625, 0.2194], ["Si", 0.625, 0.375, 0.2194], ["Si", 0.875, 0.125, 0.2194], ["Si", 0.625, 0.875, 0.2194], ["Si", 0.875, 0.625, 0.2194], ["Si", 0.0, 0.25, 0.1755], ["Si", 0.25, 0.0, 0.1755], ["Si", 0.0, 0.75, 0.1755], ["Si", 0.25, 0.5, 0.1755], ["Si", 0.5, 0.25, 0.1755], ["Si", 0.75, 0.0, 0.1755], ["Si", 0.5, 0.75, 0.1755], ["Si", 0.75, 0.5, 0.1755], ["Si", 0.125, 0.125, 0.1316], ["Si", 0.375, 0.375, 0.1316], ["Si", 0.125, 0.625, 0.1316], ["Si", 0.375, 0.875, 0.1316], ["Si", 0.625, 0.125, 0.1316], ["Si", 0.875, 0.375, 0.1316], ["Si", 0.625, 0.625, 0.1316], ["Si", 0.875, 0.875, 0.1316], ["Si", 0.9985, 0.9983, 0.0876], ["Si", 0.2539, 0.2497, 0.0878], ["Si", 0.9978, 0.4983, 0.0874], ["Si", 0.2497, 0.7533, 0.0853], ["Si", 0.4975, 0.0, 0.088], ["Si", 0.7496, 0.254, 0.0875], ["Si", 0.4973, 0.5021, 0.0851], ["Si", 0.7558, 0.7447, 0.0879], ["Si", 0.1261, 0.3735, 0.0455], ["Si", 0.3769, 0.1263, 0.0422], ["Si", 0.114, 0.8721, 0.0406], ["Si", 0.3812, 0.6372, 0.0393], ["Si", 0.6224, 0.3713, 0.0413], ["Si", 0.8792, 0.1308, 0.0455], ["Si", 0.6307, 0.8754, 0.0483], ["Si", 0.8708, 0.6143, 0.0407], ["Si", 0.0214, 0.233, 0.9999], ["Si", 0.2225, 0.0248, 0.0026], ["Si", 0.0116, 0.717, 0.9953], ["Si", 0.2294, 0.5196, 0.0038], ["Si", 0.5309, 0.2189, 0.9967], ["Si", 0.7392, 0.0149, 0.0059], ["Si", 0.5421, 0.7464, 0.9966], ["Si", 0.7233, 0.5106, 0.9948], ["O", 0.2859, 0.9651, 0.9604], ["O", 0.7523, 0.4605, 0.9458], ["O", 0.4845, 0.5336, 0.9113], ["O", 0.0496, 0.4264, 0.8808], ["O", 0.5562, 0.446, 0.5656], ["O", 0.77, 0.9558, 0.5308], ["O", 0.4899, 0.3966, 0.7656], ["Zr", 0.1444, 0.8228, 0.5384], ["O", 0.3314, 0.3096, 0.8796], ["O", 0.5936, 0.8845, 0.767], ["O", 0.9947, 0.3762, 0.5687], ["Zr", 0.5154, 0.2198, 0.8873], ["Si", 0.6298, 0.5794, 0.5648], ["O", 0.2119, 0.9383, 0.8797], ["O", 0.5128, 0.2131, 0.5567], ["O", 0.9737, 0.9438, 0.484], ["Si", 0.923, 0.1452, 0.7566], ["O", 0.4415, 0.9654, 0.5824], ["O", 0.7007, 0.9467, 0.875], ["Zr", 0.8552, 0.8786, 0.7186], ["O", 0.7452, 0.4608, 0.7819], ["Zr", 0.4028, 0.5321, 0.676], ["Zr", 0.3483, 0.0891, 0.5483], ["O", 0.9528, 0.8376, 0.6692], ["O", 0.2131, 0.3576, 0.8089], ["O", 0.3963, 0.6723, 0.6397], ["Zr", 0.8994, 0.2606, 0.6123], ["O", 0.9891, 0.1024, 0.6189], ["Si", 0.3223, 0.8515, 0.7325], ["Zr", 0.8265, 0.5736, 0.743], ["O", 0.6222, 0.1392, 0.8256], ["O", 0.2759, 0.244, 0.5787], ["O", 0.724, 0.221, 0.901], ["O", 0.3106, 0.2338, 0.4913], ["O", 0.3868, 0.1683, 0.8213], ["O", 0.2845, 0.475, 0.551], ["Zr", 0.844, 0.8576, 0.9124], ["Zr", 0.5624, 0.8213, 0.8857], ["Si", 0.5731, 0.7768, 0.7314], ["Zr", 0.4085, 0.3692, 0.5285], ["Zr", 0.175, 0.3976, 0.5934], ["O", 0.0004, 0.5347, 0.4886], ["O", 0.5898, 0.3743, 0.8501], ["O", 0.3417, 0.9949, 0.7491], ["O", 0.7957, 0.7753, 0.4765], ["Si", 0.7709, 0.546, 0.6358], ["O", 0.0183, 0.2575, 0.7589], ["Zr", 0.8745, 0.3571, 0.9053], ["Zr", 0.6323, 0.3137, 0.7892], ["O", 0.1232, 0.619, 0.9905], ["Zr", 0.0132, 0.6258, 0.8786], ["O", 0.5736, 0.6713, 0.8424], ["O", 0.6344, 0.1115, 0.9886], ["O", 0.2451, 0.0534, 0.6652], ["O", 0.7782, 0.1941, 0.7511], ["O", 0.9506, 0.7712, 0.5405], ["Zr", 0.0319, 0.3891, 0.8137], ["Zr", 0.9401, 0.5572, 0.548], ["Si", 0.2642, 0.2406, 0.837], ["O", 0.515, 0.1658, 0.6575], ["O", 0.8895, 0.6222, 0.619], ["O", 0.2712, 0.5333, 0.7356], ["O", 0.7594, 0.5677, 0.5402], ["O", 0.3748, 0.804, 0.9027], ["O", 0.4994, 0.0352, 0.4941], ["Zr", 0.6611, 0.1043, 0.5277], ["O", 0.9179, 0.0512, 0.7992], ["Zr", 0.1254, 0.4021, 0.7043], ["O", 0.7157, 0.9637, 0.6904], ["O", 0.4418, 0.0428, 0.8996], ["O", 0.9569, 0.0474, 0.7169], ["Zr", 0.4391, 0.7808, 0.5886], ["O", 0.3218, 0.7443, 0.7719], ["Zr", 0.1157, 0.6761, 0.7556], ["O", 0.5206, 0.4145, 0.6547], ["O", 0.1237, 0.1287, 0.986], ["Zr", 0.6053, 0.2985, 0.6124], ["Zr", 0.7933, 0.1106, 0.8559], ["Zr", 0.4897, 0.0232, 0.7952], ["O", 0.0707, 0.5908, 0.8165], ["O", 0.7536, 0.2355, 0.6563], ["O", 0.769, 0.4163, 0.6102], ["O", 0.0004, 0.4882, 0.7518], ["O", 0.6292, 0.6257, 0.9892], ["O", 0.5484, 0.6922, 0.548], ["Zr", 0.6491, 0.5503, 0.8813], ["Zr", 0.2804, 0.7707, 0.8431], ["O", 0.4959, 0.2645, 0.9483], ["O", 0.7089, 0.1996, 0.4779], ["O", 0.8413, 0.5231, 0.872], ["O", 0.2965, 0.7483, 0.5571], ["O", 0.5437, 0.8257, 0.953], ["O", 0.6252, 0.6207, 0.4501], ["Zr", 0.0623, 0.9775, 0.8426], ["O", 0.4667, 0.45, 0.4763], ["O", 0.8886, 0.2775, 0.8417], ["O", 0.5208, 0.633, 0.7353], ["O", 0.204, 0.9918, 0.5344], ["O", 0.1895, 0.8234, 0.7112], ["O", 0.9614, 0.73, 0.9452], ["O", 0.123, 0.1177, 0.4546], ["O", 0.0331, 0.342, 0.6537], ["O", 0.4328, 0.885, 0.8321], ["O", 0.9317, 0.0248, 0.8879], ["Zr", 0.6664, 0.1314, 0.6975], ["O", 0.7816, 0.5167, 0.6863], ["O", 0.5307, 0.1535, 0.7438], ["O", 0.7162, 0.7203, 0.9056], ["O", 0.6522, 0.619, 0.6168], ["O", 0.7475, 0.1991, 0.5743], ["O", 0.9351, 0.7337, 0.7536], ["O", 0.1361, 0.8384, 0.8056], ["O", 0.0988, 0.5958, 0.5843], ["Si", 0.8676, 0.8625, 0.5094], ["O", 0.9633, 0.8017, 0.8636], ["Zr", 0.3142, 0.4972, 0.8994], ["Zr", 0.0543, 0.6936, 0.6372], ["Si", 0.3318, 0.9468, 0.9121], ["O", 0.1901, 0.6504, 0.8931], ["O", 0.3381, 0.5864, 0.8371], ["O", 0.2714, 0.457, 0.9592], ["Zr", 0.4081, 0.5526, 0.78], ["O", 0.8677, 0.3692, 0.452], ["O", 0.0849, 0.6037, 0.6914], ["O", 0.122, 0.854, 0.6115], ["O", 0.1469, 0.1499, 0.8412], ["O", 0.4515, 0.8324, 0.7044], ["O", 0.1756, 0.7469, 0.4801], ["O", 0.2646, 0.2809, 0.7137], ["O", 0.3695, 0.8712, 0.4538], ["Zr", 0.366, 0.1432, 0.7], ["O", 0.2483, 0.4534, 0.6512], ["Zr", 0.0793, 0.9882, 0.6548], ["O", 0.8095, 0.9446, 0.9674], ["O", 0.7173, 0.7387, 0.7201], ["O", 0.9605, 0.2905, 0.9568]]}, "structure_after_r2scan": {"lattice_angstrom": [[10.88, 0.0, 0.0], [0.0, 10.88, 0.0], [0.0, 0.0, 30.993]], "sites_fractional": [["Si", 0.0211, 0.0181, 0.4383], ["Si", 0.2344, 0.217, 0.4434], ["Si", 0.9695, 0.476, 0.4396], ["Si", 0.258, 0.7782, 0.4376], ["Si", 0.4682, 0.9805, 0.4432], ["Si", 0.7676, 0.2682, 0.4355], ["Si", 0.5219, 0.5238, 0.4326], ["Si", 0.7259, 0.7238, 0.4328], ["Si", 0.1286, 0.373, 0.4017], ["Si", 0.373, 0.1219, 0.396], ["Si", 0.1234, 0.8802, 0.3923], ["Si", 0.3685, 0.6304, 0.3961], ["Si", 0.6253, 0.3748, 0.3926], ["Si", 0.8765, 0.1236, 0.3954], ["Si", 0.6184, 0.8797, 0.3978], ["Si", 0.8742, 0.6192, 0.3929], ["Si", 0.0043, 0.2515, 0.3527], ["Si", 0.2507, 0.0018, 0.3495], ["Si", 0.999, 0.7491, 0.3508], ["Si", 0.2477, 0.4982, 0.3533], ["Si", 0.4978, 0.2477, 0.3514], ["Si", 0.7481, 0.9991, 0.3523], ["Si", 0.4973, 0.7527, 0.3516], ["Si", 0.7498, 0.4979, 0.3488], ["Si", 0.125, 0.125, 0.3072], ["Si", 0.375, 0.375, 0.3072], ["Si", 0.125, 0.625, 0.3072], ["Si", 0.375, 0.875, 0.3072], ["Si", 0.625, 0.125, 0.3072], ["Si", 0.875, 0.375, 0.3072], ["Si", 0.625, 0.625, 0.3072], ["Si", 0.875, 0.875, 0.3072], ["Si", 0.0, 0.0, 0.2633], ["Si", 0.25, 0.25, 0.2633], ["Si", 0.0, 0.5, 0.2633], ["Si", 0.25, 0.75, 0.2633], ["Si", 0.5, 0.0, 0.2633], ["Si", 0.75, 0.25, 0.2633], ["Si", 0.5, 0.5, 0.2633], ["Si", 0.75, 0.75, 0.2633], ["Si", 0.125, 0.375, 0.2194], ["Si", 0.375, 0.125, 0.2194], ["Si", 0.125, 0.875, 0.2194], ["Si", 0.375, 0.625, 0.2194], ["Si", 0.625, 0.375, 0.2194], ["Si", 0.875, 0.125, 0.2194], ["Si", 0.625, 0.875, 0.2194], ["Si", 0.875, 0.625, 0.2194], ["Si", 0.0, 0.25, 0.1755], ["Si", 0.25, 0.0, 0.1755], ["Si", 0.0, 0.75, 0.1755], ["Si", 0.25, 0.5, 0.1755], ["Si", 0.5, 0.25, 0.1755], ["Si", 0.75, 0.0, 0.1755], ["Si", 0.5, 0.75, 0.1755], ["Si", 0.75, 0.5, 0.1755], ["Si", 0.125, 0.125, 0.1316], ["Si", 0.375, 0.375, 0.1316], ["Si", 0.125, 0.625, 0.1316], ["Si", 0.375, 0.875, 0.1316], ["Si", 0.625, 0.125, 0.1316], ["Si", 0.875, 0.375, 0.1316], ["Si", 0.625, 0.625, 0.1316], ["Si", 0.875, 0.875, 0.1316], ["Si", 1.0, 0.9983, 0.0872], ["Si", 0.2522, 0.2501, 0.0882], ["Si", 0.9983, 0.4984, 0.0875], ["Si", 0.2516, 0.7514, 0.0851], ["Si", 0.4989, 0.9975, 0.0879], ["Si", 0.7512, 0.2524, 0.0887], ["Si", 0.4966, 0.502, 0.0863], ["Si", 0.7562, 0.7448, 0.0883], ["Si", 0.1246, 0.3724, 0.0451], ["Si", 0.3745, 0.1246, 0.0435], ["Si", 0.1195, 0.8732, 0.0401], ["Si", 0.3805, 0.6306, 0.0388], ["Si", 0.6218, 0.3705, 0.0444], ["Si", 0.8798, 0.1328, 0.0455], ["Si", 0.6317, 0.8715, 0.0474], ["Si", 0.8737, 0.6182, 0.0409], ["Si", 0.0191, 0.2356, 0.999], ["Si", 0.2228, 0.029, 0.0018], ["Si", 0.0196, 0.7187, 0.9964], ["Si", 0.2292, 0.5131, 0.0024], ["Si", 0.5293, 0.2182, 0.0013], ["Si", 0.7391, 0.0174, 0.0074], ["Si", 0.5402, 0.7369, 0.9982], ["Si", 0.7251, 0.5073, 0.9995], ["O", 0.2882, 0.983, 0.9575], ["O", 0.7544, 0.4474, 0.9515], ["O", 0.4831, 0.5195, 0.9167], ["O", 0.0461, 0.4239, 0.8762], ["O", 0.5532, 0.4552, 0.5639], ["O", 0.7657, 0.9584, 0.5297], ["O", 0.5094, 0.3777, 0.7822], ["Zr", 0.1427, 0.8216, 0.5377], ["O", 0.3588, 0.3017, 0.8714], ["O", 0.5947, 0.8724, 0.7648], ["O", 0.9917, 0.382, 0.5677], ["Zr", 0.5401, 0.2248, 0.8938], ["Si", 0.6328, 0.5844, 0.5624], ["O", 0.2208, 0.9745, 0.8755], ["O", 0.5072, 0.2228, 0.5552], ["O", 0.97, 0.9501, 0.4828], ["Si", 0.9278, 0.1381, 0.7527], ["O", 0.4489, 0.979, 0.5774], ["O", 0.7138, 0.9459, 0.8714], ["Zr", 0.8487, 0.8688, 0.7144], ["O", 0.774, 0.4759, 0.7806], ["Zr", 0.3901, 0.5522, 0.6703], ["Zr", 0.3404, 0.0976, 0.5454], ["O", 0.9543, 0.8266, 0.667], ["O", 0.2417, 0.3722, 0.8027], ["O", 0.3941, 0.6829, 0.63], ["Zr", 0.8934, 0.2614, 0.6103], ["O", 0.9801, 0.0998, 0.6168], ["Si", 0.3282, 0.8252, 0.7289], ["Zr", 0.8542, 0.5714, 0.7363], ["O", 0.6195, 0.1508, 0.8256], ["O", 0.2689, 0.2478, 0.5791], ["O", 0.7328, 0.2041, 0.9028], ["O", 0.3074, 0.2371, 0.4906], ["O", 0.3589, 0.142, 0.8077], ["O", 0.2784, 0.4758, 0.5484], ["Zr", 0.8607, 0.8693, 0.9148], ["Zr", 0.5658, 0.8369, 0.8902], ["Si", 0.5771, 0.7484, 0.7366], ["Zr", 0.4086, 0.3759, 0.5261], ["Zr", 0.169, 0.4017, 0.5909], ["O", 0.0038, 0.536, 0.4863], ["O", 0.6382, 0.3904, 0.8641], ["O", 0.3509, 0.9692, 0.7403], ["O", 0.7943, 0.7782, 0.475], ["Si", 0.7745, 0.545, 0.6333], ["O", 0.0251, 0.2499, 0.7531], ["Zr", 0.8687, 0.3595, 0.9049], ["Zr", 0.6729, 0.3397, 0.8032], ["O", 0.1251, 0.615, 0.9891], ["Zr", 0.0251, 0.6298, 0.8785], ["O", 0.5781, 0.6821, 0.8588], ["O", 0.6308, 0.1111, 0.9903], ["O", 0.2374, 0.0465, 0.6623], ["O", 0.7838, 0.186, 0.7489], ["O", 0.9469, 0.7757, 0.5386], ["Zr", 0.045, 0.3644, 0.8145], ["Zr", 0.9417, 0.5662, 0.5445], ["Si", 0.2774, 0.2453, 0.8298], ["O", 0.5141, 0.1703, 0.654], ["O", 0.8998, 0.6131, 0.6176], ["O", 0.2679, 0.5304, 0.7294], ["O", 0.7615, 0.5662, 0.5376], ["O", 0.3689, 0.8195, 0.9004], ["O", 0.495, 0.0412, 0.4917], ["Zr", 0.6538, 0.1049, 0.5267], ["O", 0.9274, 0.0558, 0.7982], ["Zr", 0.1229, 0.3975, 0.7038], ["O", 0.7169, 0.9646, 0.6862], ["O", 0.4584, 0.0458, 0.898], ["O", 0.9592, 0.034, 0.7152], ["Zr", 0.4444, 0.7936, 0.5813], ["O", 0.3159, 0.7291, 0.7712], ["Zr", 0.1184, 0.6728, 0.7563], ["O", 0.501, 0.4252, 0.6508], ["O", 0.1207, 0.1301, 0.9857], ["Zr", 0.5988, 0.3039, 0.6111], ["Zr", 0.7961, 0.1026, 0.8526], ["Zr", 0.4903, 0.0203, 0.7914], ["O", 0.0968, 0.6115, 0.8181], ["O", 0.7501, 0.2413, 0.6552], ["O", 0.7635, 0.4163, 0.6074], ["O", 0.0229, 0.4791, 0.7587], ["O", 0.6291, 0.6177, 0.9836], ["O", 0.5582, 0.7002, 0.5442], ["Zr", 0.658, 0.5709, 0.901], ["Zr", 0.2892, 0.7666, 0.8411], ["O", 0.4957, 0.2657, 0.9521], ["O", 0.7082, 0.2014, 0.4781], ["O", 0.8483, 0.5403, 0.883], ["O", 0.3039, 0.7553, 0.5502], ["O", 0.5298, 0.818, 0.955], ["O", 0.6251, 0.6226, 0.4494], ["Zr", 0.0692, 0.9792, 0.8404], ["O", 0.4645, 0.4554, 0.4744], ["O", 0.8717, 0.2858, 0.837], ["O", 0.53, 0.6098, 0.7494], ["O", 0.1976, 0.9946, 0.5368], ["O", 0.1992, 0.792, 0.7046], ["O", 0.9765, 0.7437, 0.946], ["O", 0.1227, 0.1198, 0.4548], ["O", 0.0325, 0.3371, 0.6521], ["O", 0.4352, 0.8819, 0.8286], ["O", 0.9402, 0.0345, 0.8855], ["Zr", 0.6668, 0.1315, 0.6963], ["O", 0.7797, 0.5101, 0.6834], ["O", 0.5218, 0.1312, 0.7368], ["O", 0.7278, 0.7439, 0.9158], ["O", 0.6599, 0.6243, 0.614], ["O", 0.7396, 0.1995, 0.5742], ["O", 0.9381, 0.7378, 0.7544], ["O", 0.1481, 0.8493, 0.8033], ["O", 0.1005, 0.6092, 0.5791], ["Si", 0.8646, 0.8674, 0.5075], ["O", 0.9842, 0.8113, 0.8645], ["Zr", 0.3204, 0.4881, 0.8988], ["Zr", 0.0671, 0.6814, 0.638], ["Si", 0.3346, 0.9635, 0.9095], ["O", 0.2018, 0.6428, 0.8942], ["O", 0.3588, 0.5856, 0.8376], ["O", 0.264, 0.4465, 0.9572], ["Zr", 0.3922, 0.5166, 0.7806], ["O", 0.8674, 0.3701, 0.4523], ["O", 0.0391, 0.5931, 0.6955], ["O", 0.1218, 0.8457, 0.6103], ["O", 0.1353, 0.1948, 0.8363], ["O", 0.4552, 0.778, 0.7043], ["O", 0.1696, 0.752, 0.4787], ["O", 0.27, 0.2835, 0.7053], ["O", 0.3664, 0.8739, 0.454], ["Zr", 0.3654, 0.1358, 0.6951], ["O", 0.2211, 0.4927, 0.6477], ["Zr", 0.0721, 0.9833, 0.651], ["O", 0.8114, 0.959, 0.9665], ["O", 0.7187, 0.7237, 0.7189], ["O", 0.9626, 0.293, 0.9544]]}, "definitions": "The barrier for holes is the channel's valence edge less the insulator's, and that for electrons is the insulator's conduction edge less the channel's. By our own rule, the glass's valence edge passes over one filled level for every 20 anions, which in oxides usually puts it 0.2 to 0.7 eV under the highest, and with nitrogen can put it further. Its conduction edge passes over up to as many empty levels that are spread over fewer than ten atoms.", "run_times": ["r²SCAN and HSE06 on the channel's crystal in our DFT code (8 atoms): 26 s on 16 vCPUs (Intel Xeon).", "melt, quench and vibrations of the glass with PET-MAD, 6 runs (105 atoms): 1,976 to 2,163 s each on 4 vCPUs (AMD EPYC).", "r²SCAN relaxation of the glass in our DFT code, 6 runs (105 atoms): 172 to 545 s each on 16 vCPUs (AMD EPYC, Intel Xeon).", "levels of the glass in our DFT code, once with HSE06 and twice with dielectric-dependent PBE0, 6 runs (105 atoms): 219 to 463 s each on 16 vCPUs (AMD EPYC, Intel Xeon).", "melt and quench of the insulator on the channel with PET-MAD, 10 runs (224 atoms): 562 to 1,239 s each on 16 vCPUs (AMD EPYC, Intel Xeon).", "r²SCAN relaxation of the stack in our DFT code, 10 runs (224 atoms): 140 to 403 s each on 16 vCPUs (AMD EPYC, Intel Xeon)."]}